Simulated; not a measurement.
{"what": "The passage of one Ru atom through monolayer 1H-MoS₂ with one S vacancy in the upper face, at 4% biaxial tension.", "series": ["Metals through monolayer 1H-MoS₂ with one S vacancy in the upper face, at 4% biaxial tension (the metal changes)", "Ru through monolayer 1H-MoS₂ with one S vacancy in the upper face, under biaxial tension (the strain changes)"], "method": "Plane-wave PAW DFT in our DFT code, with a smooth cutoff about 450 eV, Gaussian smearing of 0.01 eV, a dipole correction and a search for lower electronic states at each minimum and top. Structures, and every value that names no other method, are from r²SCAN+rVV10 on Γ alone, at its own lattice constant. The values of HSE06+rVV10, rev-vdW-DF2, RPBE are single points at those structures, and not their own minima or saddles. HSE06's rVV10 has our DFT code's own fitted damping. RPBE has no dispersion. Each value under energies includes the change that r²SCAN+rVV10 gave on a Γ-centred 3×3 k-mesh. The periodic cell is neutral, with one guest, and the sheet free-standing, with no substrate, metal film or field. Energies are static, with no zero-point or thermal terms, and with collinear spin and no spin–orbit coupling.", "search": "The learned potential PET-MAD-S 1.6 proposed the structures: it dropped the atom on up to ten spots of each face (or of one, where they're alike) and put it at 16 random places in the sheet, all within 2.5 Å of the defect's middle, and relaxed 14 ways through, of which 2 had their minima relaxed in DFT. The minima and tops given here were then relaxed in r²SCAN+rVV10, with every atom free and the cell fixed, the tops by a climbing elastic band. The atom was also dropped into the widest channel, and straight over the potential's best landing, in r²SCAN+rVV10 itself. The path is the lowest over all those hops, which may be joined through copies by symmetry. Hops that looked far lower than the highest weren't climbed. No path was tried on which the atom stays behind in place of one of the sheet's, so a lower route may exist.", "lab_check": "The barriers are unchecked, as we found no measured one for a metal's passage through a known opening. Against related measurements, mostly on supported sheets or bulk crystals, r²SCAN+rVV10 missed two of our marks. Taking a top under the free atom's energy plus 0.3 eV as passable, it gave 4 of 5 reported outcomes (3 of them inferred with DFT's help), but not the only one that was blocked, Au at bilayer silica. For K on graphene it gave a binding 46% (0.46 eV) stronger, and a height just over 7% lower, than those on graphite, against marks of 25% and 7%. It met our marks on 6 bond lengths in graphene's holes (1.2% off on average; 4 are EXAFS fits of N-doped carbon powders) and on adatoms' sites and magnetism (5 of 6 right, but not Co's site).", "known_errors": "The search can miss a lower path or minimum. A second one, with other random starts and twice the effort, moved 5 of 58 random cases' barriers by over 0.1 eV: one down by 0.4 eV (53%), and four up by 8 to 14%. Another learned potential led DFT to a barrier over 0.1 eV lower in 2 of 27 (by 4 to 5%), and to such a deeper minimum in 1 of 28 (by 7% of its binding). Cells about twice as large moved 10 barriers by 0.05 eV on average (1.5% of their mean, but 45% of the smallest), and their binding energies by up to 7%, though the cases that depend most on the k-mesh weren't among them. In 4 cases VASP, on the same structures, differed by up to 0.02 eV in the barrier (at most 8%) and up to 0.13 eV in the binding energy (29% of that one).", "definitions": "A minimum counts if the guest has pulled none of the sheet's atoms from its place and lies within 3.3 Å of the defect's axis, or else only where no other was found. A landing is the lowest such one that an atom dropped from that side relaxed into, which can lie within the sheet, or at which the proposed paths stopped at over 2.1 Å from the middle on that side, if the way from there has the same top. A barrier is the path's top over that landing, so it leaves out the energy to get away again afterwards. The binding energy is the free atom's and the empty sheet's, less that of the deepest minimum that counts, which needn't lie on the path. A height is over the sheet's middle plane, as that lies about the atom. The solid metal is hcp Ru.", "empty_sheet": {"cell": "Mo27S53", "unstrained_lattice_constant_A": 3.172, "faces_are_alike": false, "widest_straight_channel_radius_to_the_nuclei_A": 1.86, "cell_moment_muB": {"r²SCAN+rVV10": 0.0, "HSE06+rVV10": 0.0, "rev-vdW-DF2": 0.0, "RPBE": 0.0}, "highest_filled_and_lowest_empty_level_from_the_upper_vacuum_eV": {"r²SCAN+rVV10": [-5.86, -5.12], "HSE06+rVV10": [-6.14, -5.01]}, "about": "This is the lowest form that was found from starts near the plain cut. One whose atoms have hopped to other sites could be lower.", "largest_move_as_the_opening_relaxed_A": 0.09}, "free_atom_moment_muB": {"r²SCAN+rVV10": 4.0, "HSE06+rVV10": 4.0, "rev-vdW-DF2": 4.0, "RPBE": 4.0}, "outcome": "On the way from below the atom meets a trap, out of which it has to climb about 2.3 eV in r²SCAN+rVV10, more than the barrier from that side.", "energies": {"barrier_from_above_eV": {"r²SCAN+rVV10": 2.41, "HSE06+rVV10": 2.24, "rev-vdW-DF2": 2.26, "RPBE": 2.45}, "barrier_from_below_eV": {"r²SCAN+rVV10": 0.67, "HSE06+rVV10": 0.67, "rev-vdW-DF2": 0.63, "RPBE": 0.72}, "binding_energy_eV": {"r²SCAN+rVV10": 5.14, "HSE06+rVV10": 4.96, "rev-vdW-DF2": 5.29, "RPBE": 4.25}, "top_over_the_free_atom_eV": {"r²SCAN+rVV10": -2.73, "HSE06+rVV10": -2.72, "rev-vdW-DF2": -3.03, "RPBE": -1.8}, "deepest_minimum_over_the_solid_metal_eV": {"r²SCAN+rVV10": 1.53}, "top_over_the_solid_metal_eV": {"r²SCAN+rVV10": 3.95}, "deepest_minimum_over_an_adatom_on_the_perfect_sheet_eV": {"r²SCAN+rVV10": -2.04, "HSE06+rVV10": -2.19, "rev-vdW-DF2": -1.88, "RPBE": -1.78}, "top_over_an_adatom_on_the_perfect_sheet_eV": {"r²SCAN+rVV10": 0.37, "HSE06+rVV10": 0.05, "rev-vdW-DF2": 0.37, "RPBE": 0.67}}, "agreement": {"barrier_from_above": "The 4 functionals span 0.21 eV (9% of r²SCAN+rVV10's value), and agree on the sign.", "binding_energy": "The 4 functionals span 1.04 eV (20% of r²SCAN+rVV10's value), and agree on the sign.", "top_over_the_free_atom": "The 4 functionals span 1.23 eV (45% of r²SCAN+rVV10's value), and agree on the sign."}, "rates": {"about": "log₁₀ of the passages a second of an atom at the upper landing, by Arrhenius's law with an assumed, and not calculated, attempt frequency of 10¹³ per second. It leaves out getting away on the far side, and the atom's leaving by easier ways.", "at_100_C": {"r²SCAN+rVV10": -19.5, "HSE06+rVV10": -17.3, "rev-vdW-DF2": -17.5, "RPBE": -20.1, "spread_in_decades": 2.8}, "at_400_C": {"r²SCAN+rVV10": -5.0, "HSE06+rVV10": -3.8, "rev-vdW-DF2": -3.9, "RPBE": -5.3, "spread_in_decades": 1.6}}, "landing_from_above": {"height_A": 1.77, "nearest_neighbours_A": {"Mo": [2.61, 2.62, 2.66]}, "guest_hirshfeld_moment_muB": 1.9, "guest_bader_charge_e": 0.06, "largest_move_of_a_sheet_atom_A": 0.05, "cell_moment_muB": {"r²SCAN+rVV10": 2.0, "HSE06+rVV10": 2.0, "rev-vdW-DF2": 2.0, "RPBE": 2.0}, "highest_filled_and_lowest_empty_level_from_the_upper_vacuum_eV": {"r²SCAN+rVV10": [-5.53, -4.88], "HSE06+rVV10": [-6.0, -4.79]}}, "landing_from_below": {"height_A": -2.02, "nearest_neighbours_A": {"S": [2.15, 2.24, 2.24], "Mo": [2.77, 2.77, 2.9]}, "guest_hirshfeld_moment_muB": 0.95, "guest_bader_charge_e": 0.28, "largest_move_of_a_sheet_atom_A": 0.52, "cell_moment_muB": {"r²SCAN+rVV10": 0.0, "HSE06+rVV10": 0.0, "rev-vdW-DF2": 0.0, "RPBE": 0.0}, "highest_filled_and_lowest_empty_level_from_the_upper_vacuum_eV": {"r²SCAN+rVV10": [-5.78, -5.32], "HSE06+rVV10": [-6.11, -5.22]}}, "top_of_the_path": {"height_A": -1.58, "nearest_neighbours_A": {"S": [2.17, 2.26, 2.27], "Mo": [2.47, 2.65, 2.72]}, "guest_hirshfeld_moment_muB": 0.57, "guest_bader_charge_e": 0.13, "sheet_bonds_opened": ["Mo–S from 2.39 to 2.97 Å"], "largest_move_of_a_sheet_atom_A": 0.46, "cell_moment_muB": {"r²SCAN+rVV10": 2.0, "HSE06+rVV10": 2.0, "rev-vdW-DF2": 0.0, "RPBE": 0.0}, "highest_filled_and_lowest_empty_level_from_the_upper_vacuum_eV": {"r²SCAN+rVV10": [-5.79, -5.34], "HSE06+rVV10": [-6.16, -5.1]}, "energy_of_bending_the_sheet_alone_eV": 2.12}, "path": {"about": "From above to below, in r²SCAN+rVV10, without the finer mesh. Energies count from the landing from above, and the images' include the smearing's entropy.", "steps": [{"minimum_eV": 0.0, "height_A": 1.77, "nearest_neighbours_A": {"Mo": [2.61, 2.62, 2.66]}}, {"hop": "climbed", "top_eV": 2.34, "images_height_A": [1.77, 0.99, 0.06, -0.65, -1.28, -1.58, -1.74, -1.12, -1.78], "images_eV": [0.0, 0.33, 1.78, 2.19, 1.73, 2.34, 1.55, 0.35, 0.0], "images_cell_moment_muB": [2.0, 0.0, 0.0, 0.0, 0.0, 2.0, 0.0, 0.0, 2.0], "its_dips_relaxed": [{"minimum_eV": 1.64, "height_A": -1.27, "nearest_neighbours_A": {"Mo": [2.14, 2.8, 2.82], "S": [2.25, 2.27]}}]}, {"minimum_eV": 0.0, "height_A": -1.78, "nearest_neighbours_A": {"Mo": [2.6, 2.64, 2.64]}}, {"hop": "climbed", "top_eV": 1.71, "images_height_A": [-1.78, -1.38, -1.15, -1.37, -1.89, -2.02], "images_eV": [0.0, 0.27, 0.42, 1.01, 1.71, 1.69], "images_cell_moment_muB": [2.0, 2.0, 0.0, 0.0, 0.0, 0.0]}, {"minimum_eV": 1.69, "height_A": -2.02, "nearest_neighbours_A": {"S": [2.15, 2.24, 2.24], "Mo": [2.77, 2.77, 2.9]}}], "crosses_this_far_from_the_axis_A": 1.6, "higher_paths_tops_eV": [2.41]}, "structures": {"about": "Cartesian positions in Å, from r²SCAN+rVV10, of the guest and of 24 of the sheet's atoms about its way.", "cell": [[14.847, 8.572, 0.0], [-14.847, 8.572, 0.0], [0.0, 0.0, 17.0]], "empty": ["Mo 3.27 -1.89 -0.02", "Mo 1.63 0.94 -0.04", "S 3.23 0.00 1.50", "S 3.29 0.02 -1.54", "Mo 4.94 0.95 0.00", "Mo -1.63 0.94 -0.04", "S 0.00 0.00 -1.51", "Mo -3.30 3.80 0.00", "S -1.61 2.80 1.50", "S -1.66 2.84 -1.54", "Mo 0.00 3.77 -0.02", "S 1.61 2.80 1.50", "S 1.66 2.84 -1.54", "S 0.00 5.68 1.51", "S 0.00 5.71 -1.52", "Mo 3.30 3.80 0.00", "Mo -3.27 -1.89 -0.02", "S -1.62 -2.80 1.50", "S -1.62 -2.86 -1.54", "Mo 0.00 -1.89 -0.04", "S 1.62 -2.80 1.50", "S 1.62 -2.86 -1.54", "S -3.23 0.00 1.50", "S -3.29 0.02 -1.54"], "landing_from_above": ["Ru 0.00 0.04 1.74", "Mo 3.30 -1.90 -0.02", "Mo 1.65 0.96 -0.07", "S 3.24 -0.01 1.49", "S 3.33 -0.01 -1.55", "Mo 4.94 0.95 0.00", "Mo -1.65 0.96 -0.07", "S 0.00 0.00 -1.56", "Mo -3.29 3.80 0.00", "S -1.60 2.81 1.49", "S -1.66 2.88 -1.56", "Mo 0.00 3.81 -0.02", "S 1.60 2.81 1.49", "S 1.66 2.88 -1.56", "S 0.00 5.71 1.51", "S 0.00 5.74 -1.52", "Mo 3.29 3.80 0.00", "Mo -3.29 -1.90 -0.02", "S -1.62 -2.80 1.50", "S -1.66 -2.87 -1.55", "Mo 0.00 -1.91 -0.07", "S 1.62 -2.80 1.50", "S 1.66 -2.87 -1.56", "S -3.24 -0.01 1.49", "S -3.32 -0.01 -1.55"], "landing_from_below": ["Ru 0.00 1.74 -2.08", "Mo 3.32 -1.92 -0.01", "Mo 1.90 1.04 -0.19", "S 3.30 0.00 1.50", "S 3.47 -0.03 -1.59", "Mo 5.01 0.94 0.01", "Mo -1.90 1.04 -0.19", "S 0.00 -0.12 -1.00", "Mo -3.37 3.89 -0.02", "S -1.66 2.86 1.38", "S -1.83 2.97 -1.67", "Mo 0.00 3.89 -0.13", "S 1.66 2.86 1.38", "S 1.83 2.97 -1.67", "S 0.00 5.71 1.47", "S 0.00 5.79 -1.58", "Mo 3.37 3.89 -0.02", "Mo -3.32 -1.92 -0.01", "S -1.67 -2.90 1.51", "S -1.73 -2.96 -1.56", "Mo 0.00 -2.22 -0.08", "S 1.67 -2.90 1.51", "S 1.73 -2.96 -1.56", "S -3.30 0.00 1.50", "S -3.46 -0.03 -1.59"], "top_of_the_path": ["Ru 0.09 1.77 -1.76", "Mo 3.33 -1.91 -0.02", "Mo 1.95 1.11 -0.27", "S 3.30 0.01 1.46", "S 3.51 -0.05 -1.60", "Mo 5.03 0.94 0.01", "Mo -1.91 0.82 -0.31", "S -0.25 -0.37 -1.62", "Mo -3.34 3.83 -0.04", "S -1.59 2.76 1.25", "S -1.80 3.04 -1.74", "Mo 0.02 4.00 -0.21", "S 1.66 2.89 1.34", "S 1.87 3.16 -1.75", "S 0.01 5.72 1.49", "S 0.01 5.91 -1.60", "Mo 3.38 3.89 -0.03", "Mo -3.35 -1.94 -0.03", "S -1.68 -2.86 1.51", "S -1.76 -3.02 -1.56", "Mo -0.07 -2.12 -0.11", "S 1.63 -2.82 1.49", "S 1.71 -2.94 -1.55", "S -3.30 -0.02 1.45", "S -3.55 -0.10 -1.66"]}, "run_times": ["relaxation with r²SCAN+rVV10 in our DFT code (3 atoms): 6 s on 8 vCPUs (AMD EPYC).", "starting structures, relaxed by the learned potential PET-MAD-S 1.6 (80 atoms): 50 s on 4 vCPUs (AMD EPYC).", "r²SCAN+rVV10 relaxations in our DFT code, with searches for lower electronic states, 24 runs (80 to 81 atoms): 116 to 2,221 s each on 16 vCPUs (AMD EPYC, Intel Xeon).", "a search for resting places and paths, by the learned potential PET-MAD-S 1.6 (81 atoms): 1,554 s on 8 vCPUs (AMD EPYC).", "r²SCAN+rVV10 climbing elastic band in our DFT code, with a search for lower electronic states at its top, 3 runs (81 atoms): 1,773 to 4,426 s each on 16 vCPUs (AMD EPYC).", "single points in our DFT code, with searches for lower electronic states, by r²SCAN+rVV10, rev-vdW-DF2, RPBE, 5 runs (1 to 81 atoms): 30 to 2,279 s each on 16 vCPUs (AMD EPYC, Intel Xeon).", "HSE06+rVV10 single point in our DFT code, started from r²SCAN+rVV10's, with searches for lower electronic states, 4 runs (1 to 81 atoms): 26 to 89 s each on one H200.", "HSE06+rVV10 single point in our DFT code, started from r²SCAN+rVV10's, with searches for lower electronic states (81 atoms): 2,540 s on 16 vCPUs (AMD EPYC).", "single points in our DFT code, with searches for lower electronic states, by r²SCAN+rVV10 (80 atoms): 341 s on 16 vCPUs (AMD EPYC).", "r²SCAN+rVV10 relaxation of the solid metal in our DFT code (2 atoms): 10 s on 8 vCPUs (AMD EPYC)."]}